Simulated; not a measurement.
{"material": "amorphous La₅₆Al₃₃Zr₁₁ oxide", "nominal_atomic_percent": {"Al": 12.92, "La": 21.92, "O": 60.86, "Zr": 4.31}, "how_its_cells_were_made": "The learned potential PET-MAD-S 1.6 cooled 6 melts of about 100 atoms (starting temperature 3700 to 4000 K) at 82 to 87 K/ps, with its pressure corrected to DFT's, to 45% of their starting temperature, and then to 300 K in a few ps. VASP, in r²SCAN+rVV10 without spin, then relaxed each glass's atoms and volume at 0 K. Springs kept the hot anions from pairing. So fast a quench leaves more disorder than a real glass has, and the composition may really crystallise or unmix.", "cells": 6, "density": {"method": "The volume that VASP's r²SCAN+rVV10 gave after the learned potential's quench.", "known_error": "It was 4% from the measured density (root mean square) in 45 oxide glasses and dense films.", "g_per_cm3": 5.32}, "thermal_conductivity": {"method": "Calculated by the harmonic theory of Allen and Feldman, in r²SCAN+rVV10 without spin, by our plane-wave PAW DFT code. That relaxed each cell's atoms again at its volume, to 0.003 eV/Å, and found its force constants by perturbation theory, at 500 eV and Γ. They were interpolated to 4×4×4 wavevectors, with the long-ranged forces of the Born charges. A mode's diffusivity sums its couplings to the others by the heat flux, and we gave that sum's delta function a Gaussian's standard deviation of 0.97 to 1 meV, which is four spacings of the lower half of the modes. The modes have Bose–Einstein statistics, and the structure is frozen at every temperature. Anharmonicity, the long free paths of sound waves, any electrons' heat and a film's interfaces are left out.", "known_error": "It usually reads low, and it failed its check on films. For about 55 bulk oxide glasses at room temperature, it gave a median 0.8 of the measured value, and 0.65 to 1.1 for eight in ten. About a quarter of those were measured as diffusivities, which we multiplied by our own heat capacities. For 19 oxide and nitride films the median was 0.8 too, but that range was 0.5 to 1.6, and it predicted the changes between one laboratory's films no better than assuming none. In–Zn and In–Ga–Zn oxides read 0.45 to 0.75, and no oxide of Hf or Zr could be checked. Other temperatures are nearly unchecked, and the cold values can be much lower still, as Si₃N₄'s was at 100 K.", "numerical_tests": "In tests on three to fourteen oxide cells each, other k-points, a higher cutoff or HSE06 moved the value at 300 K by under 2%. Twice the atoms moved Al₂O₃'s by 2%, and SiO₂'s by −1 ± 8%. VASP's force constants, with our own sum, agreed within 3% in two cells.", "cautions": ["Some of these results are doubtful; see the notes after them."], "at_300_k_w_per_m_k": 0.77, "its_standard_error_over_the_cells": 0.01, "by_cell_at_300_k_w_per_m_k": {"1": 0.776, "2": 0.782, "3": 0.768, "4": 0.727, "5": 0.746, "6": 0.819}, "thermal_diffusivity_at_300_k_mm2_per_s": 0.357, "by_temperature_w_per_m_k": {"100 K": 0.409, "150 K": 0.554, "200 K": 0.654, "250 K": 0.723, "300 K": 0.77, "400 K": 0.827, "500 K": 0.858, "600 K": 0.877}, "notes_on_the_results": {"cautions": ["In cells 1 and 6, some interpolated modes away from Γ are imaginary, and are left out."]}}, "minimum_thermal_conductivity": {"method": "Cahill and Pohl's formula, for comparison, with the speeds of sound from Voigt's averages of VASP's r²SCAN+rVV10 elastic constants. For those a learned potential proposed how the ions follow a strain.", "known_error": "For about 75 oxides and nitrides, the value at 300 K was a median 1.0 times the measured one, and 0.7 to 1.6 for eight in ten. Such cells' Young's moduli average about a fifth under the measured ones, so the speeds are probably a tenth low.", "longitudinal_and_transverse_speeds_km_per_s": [4.91, 2.55], "at_300_k_w_per_m_k": 0.84, "at_high_temperature_w_per_m_k": 0.92}, "thermodynamics": {"method": "Our harmonic sums over the same r²SCAN+rVV10 modes of our DFT code, at constant volume.", "known_error": "They weren't checked against measurements. They leave out anharmonicity, expansion, the glass transition and the configurational entropy.", "heat_capacity_j_per_g_k": {"100 K": 0.185, "150 K": 0.267, "200 K": 0.328, "250 K": 0.373, "300 K": 0.405, "400 K": 0.447, "500 K": 0.471, "600 K": 0.486}, "vibrational_entropy_at_300_k_j_per_k_and_mole_of_atoms": 21.9, "zero_point_energy_mev_per_atom": 64.6}, "vibrations": {"method": "Our sums over the same harmonic r²SCAN+rVV10 modes and Allen–Feldman diffusivities of our DFT code, with the cells pooled. A participation ratio is 1 where all atoms share a mode's energy equally.", "known_error": "They weren't checked against measurements. In four cells of various glasses, VASP's wavenumbers agreed within about 5 cm⁻¹ (root mean square). So small a cell describes the lowest band poorly, and overstates a localised mode's participation ratio.", "columns": ["per cent of the modes", "their mean diffusivity in mm²/s", "per cent of the conductivity at 300 K", "their mean participation ratio at Γ", "per cent of the infrared intensity at Γ, by the Born charges of every cell"], "by_wavenumber_per_cm": {"0 to 50": [2.5, 0.773, 7.0, 0.17, 0.3], "50 to 100": [9.2, 0.497, 16.3, 0.22, 1.6], "100 to 150": [10.7, 0.407, 15.3, 0.28, 4.1], "150 to 200": [9.5, 0.34, 11.1, 0.4, 7.2], "200 to 250": [9.0, 0.301, 9.0, 0.42, 10.2], "250 to 300": [8.6, 0.296, 8.0, 0.39, 12.0], "300 to 350": [8.3, 0.338, 8.3, 0.38, 11.4], "350 to 400": [7.5, 0.367, 7.7, 0.38, 10.4], "400 to 450": [6.2, 0.353, 5.7, 0.38, 6.3], "450 to 500": [4.9, 0.353, 4.1, 0.36, 3.9], "500 to 550": [4.0, 0.319, 2.8, 0.29, 4.1], "550 to 600": [3.2, 0.205, 1.3, 0.22, 2.7], "600 to 650": [2.5, 0.148, 0.7, 0.18, 3.2], "650 to 700": [2.6, 0.121, 0.5, 0.14, 4.3], "700 to 750": [3.7, 0.154, 0.8, 0.14, 6.6], "750 to 800": [3.5, 0.17, 0.8, 0.15, 5.2], "800 to 850": [2.4, 0.173, 0.5, 0.11, 3.9], "850 to 900": [1.5, 0.102, 0.2, 0.05, 2.1], "900 to 950": [0.2, 0.045, 0.0, 0.02, 0.4], "1000 to 1050": [0.1, 0.014, 0.0, 0.02, 0.1]}}, "dielectric_response": {"method": "Perturbation theory in r²SCAN+rVV10 by our DFT code, on a shifted 2×2×2 mesh, with the ions' part from the harmonic modes at Γ. One soft mode can dominate that part in a cell, so these are medians over every cell.", "known_error": "These weren't themselves checked against measurements. In 356 oxide cells both constants were a median 2% above those of a method in VASP, whose static constant erred by about 25% against measured oxides. That one was 1.6 to 1.8 times too high for five of nine films with much La or Zr, and only 0.4 to 0.6 of the four highest measured constants, those of Nb₂O₅, SrTa₂O₆, LaLuO₃ and a bismuth borate.", "electronic_dielectric_constant": 3.82, "static_dielectric_constant": 20.6, "mean_born_charges_e": {"Al": 2.66, "La": 4.03, "O": -2.35, "Zr": 4.73}}, "run_times": ["r²SCAN+rVV10 relaxation, perturbation theory with a field and Allen–Feldman sums in our DFT code, 6 runs (97 to 102 atoms): 574 to 717 s each on 16 vCPUs (AMD EPYC, Intel Xeon)."]}